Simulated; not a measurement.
{"formula": "LiAl", "space_group": "Fd-3m", "property": "the formation energy and the cohesive energy", "method": {"name": "the RPA on formation and cohesion, starting from the crystal as relaxed in r²SCAN", "program": "VASP 6.6.1", "as_run": ["VASP calculated the energy by the RPA, with exact exchange, on r²SCAN's orbitals, for the structure that r²SCAN relaxed, and moved no atom."], "by_quantity": ["formation energy, cohesive energy: RPA"], "in_general": "Exact exchange plus correlation in the random-phase approximation (RPA), on r²SCAN's orbitals, for the relaxed crystal, its elements and most free atoms, without vibrations. It takes metals and magnets. In our tests it missed 41 measured formation enthalpies by 0.05 eV per atom on average, and r²SCAN by 0.07. Twelve light insulators' cohesive energies were 0.1 to 0.4 eV per atom below the measurements in Goldzak et al. (2022). VASP gives the exchange and correlation energies. In a second check, our DFT code repeats them for the crystal and most elements, but no free atom. Our own scripts combine and extrapolate runs with several cutoffs, k-meshes, boxes and frozen cores.", "caveats": ["The error is judged from the changes with the k-mesh and from tests against a second program. The cohesive energy's error also has an allowance for the free atoms, which is largest, and partly a guess, for an open d shell. Both errors leave out the RPA's own error.", "The RPA's orbitals, r²SCAN's and not PBEsol's, were chosen here partly because they matched measured energies and volumes slightly better, in tests that may have included this crystal."]}, "notes": ["VASP calculated the energy by the RPA, with exact exchange, on r²SCAN's orbitals, for the structure that r²SCAN relaxed, and moved no atom.", "The exact exchange has a correction for the frozen outer core of Al, from separate runs with and without those shells in the valence.", "The error is judged from the changes with the k-mesh and from tests against a second program. The cohesive energy's error also has an allowance for the free atoms, which is largest, and partly a guess, for an open d shell. Both errors leave out the RPA's own error. Between two forms of one formula the elements cancel, which usually leaves an error of 0.01 to 0.025 eV per atom. The calculations went as far as 125 k-points for LiAl, with reduced cutoffs on the finest mesh."], "values": {"formation_energy_by_the_RPA_in_eV_per_atom": -0.22, "cohesive_energy_by_the_RPA_in_eV_per_atom": 2.55}, "structure": {"origin_choice": 2, "cell": {"a": 6.343}, "sites": [["Li", "8a", 0.125, 0.125, 0.125], ["Al", "8b", 0.375, 0.375, 0.375]], "relaxed_in": "r²SCAN", "starting_structure": "a calculated one from the Materials Project"}, "notes_on_the_results": {"notes": ["Formation energy by the RPA: −0.22 ± 0.03 eV per atom, from bcc Li (space group Im-3m) and fcc Al (space group Fm-3m), whose energies were found beforehand. Solid Li and Al are as r²SCAN+rVV10 relaxed them.", "r²SCAN itself gives a formation energy of −0.194 eV per atom.", "Cohesive energy by the RPA: 2.55 ± 0.05 eV per atom, from free atoms, without zero-point motion. For comparison, it gives 1.43 for bcc Li and 3.22 for fcc Al, in eV per atom.", "r²SCAN itself gives a cohesive energy of 2.78 eV per atom. On the same structure as the RPA, exact exchange alone gives 1.5 eV per atom."], "on_the_method": {"uncertainty_of_the_calculation": {"formation energy": "0.03 eV per atom", "cohesive energy": "0.05 eV per atom"}}}, "run_times": {"this_calculation": ["Choice of k-meshes: 2 s on 4 vCPUs (AMD EPYC).", "VASP, r²SCAN ground state (4 atoms, 18×18×18 k-mesh): 56 s on 16 vCPUs (Intel Xeon).", "VASP, RPA@r²SCAN total energy with its ground state (4 atoms, 3×3×3 k-mesh, 540 eV cutoff, all bands, 360 eV response cutoff): 4.5 min on 16 vCPUs (AMD EPYC).", "VASP, EXX@r²SCAN energy with its ground state, 2 runs (4 atoms, 3×3×3 k-mesh): 37 to 77 s each on 16 vCPUs.", "VASP, RPA@r²SCAN total energy at reduced cutoffs with its ground state, 3 runs (4 atoms, 400 eV cutoff, bands to 220 eV, 150 eV response cutoff): from 32 s (3×3×3 k-mesh) to 2.4 min (5×5×5 k-mesh) on 16 vCPUs, summing to 4.9 min.", "Together these used 3.3 vCPU-hours."]}}